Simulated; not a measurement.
{"defect": "a vacancy of O", "passivant": "2 F", "place": "2.5 Å into the amorphous InGaZnO₄ from interface 2, amorphous InGaZnO₄ over amorphous Al₂O₃", "stack": "amorphous Al₂O₃ on amorphous InGaZnO₄", "series": ["the passivants of one O vacancy (at O76, a vacancy of O) in a stack of amorphous Al₂O₃ on amorphous InGaZnO₄, by the passivant", "2 F at the O vacancy of amorphous InGaZnO₄ in a stack of amorphous Al₂O₃ on amorphous InGaZnO₄, by its depth at interface 2, amorphous InGaZnO₄ over amorphous Al₂O₃"], "model": "The clean cell has 270 atoms and is 11.0 × 11.0 Å in the plane. It repeats 14 Å of amorphous InGaZnO₄ and 11 Å of amorphous Al₂O₃, with no vacuum. The periodic stack has 14 Å of amorphous InGaZnO₄ and 11 Å of amorphous Al₂O₃, with two abrupt interfaces and no hydrogen. Both glasses were melted and quenched together, with walls to keep their cations from mixing, on the learned potential NEP89, and then annealed on the learned potential PET-MAD, while a restraint kept the layers from polarising along the normal. This one was chosen from 8 that r²SCAN relaxed, by their energies, gaps, built-in fields and odd coordinations. r²SCAN aged it by keeping whichever of 630 local disturbances lowered it, and relaxed its atoms and its period at a fixed area. The disorder of so small a cell leaves a built-in field of about 0.4 V/nm in the amorphous InGaZnO₄, in r²SCAN. It is one model of many possible local structures.", "method": "Plane-wave PAW DFT in our DFT code, with waves that fade out about a cutoff of 510 eV and end at 561, the one k-point (¼, ¼, ¼) and 0.01 eV of Gaussian smearing. The meta-GGA r²SCAN and the screened hybrid HSE06 each relaxed all the atoms, at a fixed lattice. The learned potential PET-MAD, which knows no charge, relaxed 58 starts of the bare defect and 64 with the passivant, and proposed their forms. Rough neutral single points, and then the relaxed states' orbitals, suggested which charges could be stable with the Fermi level between about -0.1 and 2.9 eV on HSE06's scale below. No charge past ±4 was tried, nor past ±2 in a cell that differs from the clean one only by an O atom or an added H. r²SCAN relaxed the likeliest forms, and any that were built by rule, with the charge +2, +1, 0 or −1 when bare and 0 with the passivant. In each charge that the bare defect or the passivated one held, it also relaxed any new form among the lowest two that another learned potential found from those forms and 32 or more distortions. For the bare and the passivated defect that search had two rounds, whose starts and forms are counted together, repeats included. The second had more and other distortions, and handed up to twice as many forms to r²SCAN. In the end, in the model of the images, one Gaussian and its dipole were replaced, unless that gave a lower energy, by three Gaussian charges of either sign, at the defect's centre and 4 Å above and below it, which add up to its own and are fitted to the far atoms' potential. The forms were then ranked again. HSE06 relaxed the lowest of them, and further starts. Each charge's lowest state was then solved again with a free spin and a search for lower electronic states. A charge counts only if it stays at the defect, and its periodic images are removed by this study's own solution of Komsa and Pasquarello's model for layered dielectrics. The single points are only of the charges that HSE06 holds. So small a cell can't show a shallow level. A layer's band edges are calculated apart, in the same functional on a k-mesh, and lined up by the potential at its inner atoms. They are the bulk material's, and lack a thin layer's confinement, though a monolayer's are those of the lone sheet. A crystal's have r²SCAN's shift from spin–orbit coupling, which nothing else has, and a glass's lie in the tails of its bands. No energy has vibrations or temperature.", "known_errors": "Against 10 measured activation energies of H₂'s reaction with dangling bonds and of the H's loss, with zero-point terms, HSE06 was 0.35 eV off on average (16% of their size). That missed our marks, but beat predicting no change between like cases. The others' mean misses were: HISS 0.36 eV (17%), r²SCAN 0.39 eV (18%). At the Si and Ge of a channel, its barriers counted from H₂ in the gas were on average 0.33 eV too low (21%), and its energies to free an H atom 0.48 eV too high (18%). Some of the measured barriers count from H₂ dissolved in the oxide, which could move that first error by 0.1 eV (6%) either way. Those are all in Si, SiGe, SiC or SiO₂, and no other material's, passivant's or step's energy was checked. r²SCAN's anharmonic X–H stretches were on average 2.6% from 12 measured ones, some of them on free surfaces. That failed our check, as it did no better between like cases than predicting no change. Against 10 measured levels of dangling bonds at Si and SiC under SiO₂, HSE06 was 0.58 eV off on average (28% of the gap). That failed our check, as it did no better between like cases than predicting no change. On Si its +1/0 levels were on average 0.31 eV too low (28%), and its 0/−1 levels 0.13 eV too high (12%). On SiC those of a C adatom over a second-layer C, which may not be the measured centre, were 2.01 eV too high (62%). Against 46 measured levels of main-group defects in bulk crystals, placed in the middle of such stacks' channels, HSE06 gave a value for 43, and was 0.13 eV off on average (7% of the gap). That missed our marks, but beat predicting no change between like cases. Against 24 measured levels of transition metals placed likewise, HSE06 was 0.18 eV off on average (13% of the gap). That passed our check. Against 9 measured levels in insulators, which are less surely assigned, HSE06 gave a value for 7, and was 0.54 eV off on average (8% of the insulator's calculated gap), mostly too low. That missed our marks, but beat predicting no change between like cases. Against 36 measured valence offsets at insulators, HSE06 was 0.73 eV off on average (36% of their size), mostly too low. That missed our marks, but beat predicting no change between like cases. HSE06's isotropic hyperfine couplings were a median of 22% from 9 measured ones. That missed our marks, but beat predicting no change between like cases. This stack's HSE06 barrier for holes from amorphous InGaZnO₄ into amorphous Al₂O₃, as a mean over its interfaces, is 1.21 eV (127%) under one laboratory's measurement, and has the opposite sign, so which side's band edge is the higher is probably wrong here. A 4×4 k-mesh moved r²SCAN's formation energies of seven defects by up to 0.03 eV (about 1%) in a stack on Si that is 12 Å wide, and a Si vacancy's by 0.18 eV (about 5%) in one of 11 Å. The search for forms had one round unless the method says two, and it can miss a lower one, above all in a glass. After one round, a harder search put some charge over 0.1 eV lower in r²SCAN in 18 of 70 random defects, by 0.55 eV on average (19% of those formation energies) and up to 1.3. After two, a third round did so in 8 of 50 others, by 0.47 eV on average (23% of those formation energies) and up to 1.0. A state with fewer than two unpaired electrons had our DFT code's light search for lower electronic states, and its standard one lowered none of 180 such states. In 139 defects, VASP's r²SCAN levels on the same structures differed by 0.02 eV on average (0.8% of the first layer's HSE06 gap). In 73 cases drawn at random, a wider search from another seed found a passivated form over 0.1 eV lower in r²SCAN for 21, by up to 3.44 eV (74% of its binding energy). In 69 cases, VASP's r²SCAN binding energy on the same structures differed by 0.03 eV on average (0.5%).", "notes": ["The lone interstitial: In HSE06's charge −1 it brings the new bonds Ga6–O258, In21–O75, In23–O237, In30–O237, In33–F271, In36–F271, Zn41–O237, Zn54–O75, Zn56–O224, Zn56–F271 and O82–Al176. Charge +1 is lower in part of the gap, with holes in a new bond between two of the stack's anions beside the F. At the valence edge only the ion is used, since such a glass can trap holes in that way by itself. In HSE06's charge −1 the stack has rebonded well beyond the defect, and an atom over 5 Å away has moved by over 1 Å. Its energy and levels include that rearrangement.", "In HSE06 the valence band of amorphous Al₂O₃ reaches into the gap of amorphous InGaZnO₄, to 0.11 eV, so a level or a Fermi level under that lies in that band.", "Bare: In r²SCAN charge +2 lies 2.48 eV lower, by its relaxation alone, once the defect has moved to a site nearby, which isn't counted here.", "Bare: In r²SCAN charge +1 lies 0.47 eV lower, by its relaxation alone, once the defect has moved to a site nearby, which isn't counted here.", "Bare: In charge +1 the atoms ended in different forms in HSE06 and r²SCAN, so part of their difference is one of structure.", "Bare: No vacancy was annealed. An ionic glass can close up around an ionised one, so charge +2 may reach lower forms, which would raise its levels. In two bulk cells of amorphous IGZO, anneals gained 0.5 to 0.9 eV, though much of that may have been the glass's own ageing.", "Bare: A level within about 1 eV of an edge of amorphous InGaZnO₄ may be that of a carrier which the glass traps by itself, beside the defect.", "Bare: At a level outside the gap of amorphous InGaZnO₄, one of the two charges would in time give its carrier to those bands. It stays at the defect here, since this thin cell's gap is wider or its own atoms hold it.", "With the passivant: No other charge was run, as no form had an orbital at the defect that could take one in that range. This cell can't show a shallow level.", "Bare: In HSE06's charge 0 the atoms that have moved or rebonded reach nearly or right across the cell, so that form may need its own periodic images."], "conventions": "Edges, levels and orbitals count from each functional's own valence edge of amorphous InGaZnO₄, where that layer comes nearest to the bare defect, though a lone interstitial inside that layer counts from the edge at its own place. A built-in field makes that edge vary with depth, which moves any energy that changes the charge. A binding energy is what it takes to remove the passivant, and a reaction energy is negative where passivation gives energy off. An energy at an edge or at mid-gap has the Fermi level there in amorphous InGaZnO₄, and each defect in its lowest held charge. Atoms keep their numbers in the clean stack, added ones follow those, and z runs across the layers. Each near atom is at its periodic image nearest the defect, so a bond may cross the cell's edge. An IAO charge is an atom's charge in our DFT code's intrinsic atomic orbitals.", "band_edges_eV": {"HSE06": {"amorphous InGaZnO₄": {"valence": 0.0, "conduction": 2.62}, "amorphous Al₂O₃": {"valence": 0.11, "conduction": 5.54}}, "HISS": {"amorphous InGaZnO₄": {"valence": 0.0, "conduction": 3.55}, "amorphous Al₂O₃": {"valence": 0.04, "conduction": 6.54}}, "TASK": {"amorphous InGaZnO₄": {"valence": 0.0, "conduction": 2.47}, "amorphous Al₂O₃": {"valence": 0.0, "conduction": 6.12}}, "r²SCAN": {"amorphous InGaZnO₄": {"valence": 0.0, "conduction": 1.51}, "amorphous Al₂O₃": {"valence": 0.07, "conduction": 4.45}}}, "binding_energy_eV": {"against 2 free F atoms": {"with both in charge 0": {"HSE06": 8.64, "HISS": 8.89, "r²SCAN": 9.41}, "at the valence edge": {"HSE06": 4.46, "HISS": 3.58, "r²SCAN": 6.9}, "at mid-gap": {"HSE06": 7.08, "HISS": 7.13, "r²SCAN": 8.41}, "at the conduction edge": {"HSE06": 8.64, "HISS": 8.89, "r²SCAN": 9.41}}, "against 2 separate atoms of interstitial F, as found at one place 6.3 Å into the amorphous InGaZnO₄": {"at the valence edge, with that as the fluoride ion": {"HSE06": 2.71, "r²SCAN": 2.5}, "at mid-gap, with that as the fluoride ion": {"HSE06": 2.71, "r²SCAN": 2.5}, "at the conduction edge, with that as the fluoride ion": {"HSE06": 1.64, "r²SCAN": 2.0}, "at mid-gap, with that in its lowest charge, which in HSE06 is +1": {"r²SCAN": 2.5}}}, "reaction_energy_at_mid-gap_eV": {"exchanging atoms with F₂ molecules": {"HSE06": -5.53, "HISS": -5.83, "r²SCAN": -6.7}, "from 2 HF, giving off H₂": {"HSE06": 0.28, "HISS": 0.25, "r²SCAN": -1.06}}, "effect on the gap of amorphous InGaZnO₄": {"bare, it has a deep level in the gap; with the passivant, it is neutral across the gap": ["HSE06", "HISS", "r²SCAN"]}, "lowest_held_charges_as_the_Fermi_level_rises_through_that_gap": {"bare": {"HSE06": ["+2", "0"], "HISS": ["+2", "0"], "TASK": ["+2", "0"], "r²SCAN": ["+2", "0"]}, "passivated": {"HSE06": ["0"], "HISS": ["0"], "r²SCAN": ["0"]}}, "charge_transition_levels_eV": {"bare": {"+2/+1, which are never the lowest together in HSE06": {"HSE06": 3.06, "HISS": 3.86, "TASK": 2.22, "r²SCAN": 2.05}, "+2/0": {"HSE06": 2.09, "HISS": 2.65, "TASK": 1.46, "r²SCAN": 1.26}, "+1/0, which are never the lowest together in HSE06": {"HSE06": 1.12, "HISS": 1.45, "TASK": 0.71, "r²SCAN": 0.46}}, "passivated": "No deep level was found."}, "agreement_of_the_functionals": {"spread_of_the_binding_energy_at_mid-gap": "1.33 eV, or 19% of HSE06's binding energy", "all_give_the_reaction_with_the_elements_one_sign": true, "all_give_one_effect_on_the_gap": true}, "bare_at_mid-gap_in_HSE06": [{"charge": "+2", "net_spin_moment_mu_B": 0, "atoms": [{"atom": "Ga20", "bonds_angstrom": {"O265": 1.81, "O87": 1.827, "O63": 1.885, "O91": 1.906}, "bond_angles_degrees": [91.3, 96.2, 114.8, 115.6, 116.9, 117.6], "iao_charge": 1.01, "iao_charge_in_the_clean_stack": 1.04}, {"atom": "Zn48", "bonds_angstrom": {"O93": 1.961, "O247": 1.99, "O67": 2.029, "O87": 2.116}, "bond_angles_degrees": [91.7, 95.1, 95.2, 111.9, 119.2, 137.1], "iao_charge": 1.51, "iao_charge_in_the_clean_stack": 1.52}, {"atom": "In28", "bonds_angstrom": {"O114": 2.003, "O94": 2.092, "O77": 2.161, "O99": 2.26, "O214": 2.276}, "iao_charge": 1.27, "iao_charge_in_the_clean_stack": 1.26}, {"atom": "In26", "bonds_angstrom": {"O80": 2.033, "O93": 2.066, "O69": 2.1, "O198": 2.183, "O87": 2.433, "O214": 2.446}, "iao_charge": 1.21, "iao_charge_in_the_clean_stack": 1.21}, {"atom": "Ga9", "bonds_angstrom": {"O128": 1.817, "O89": 1.865, "O93": 1.906, "O97": 1.947}, "bond_angles_degrees": [94.1, 95.8, 99.6, 106.9, 120.1, 142.7], "iao_charge": 1.12, "iao_charge_in_the_clean_stack": 1.07}, {"atom": "O92", "bonds_angstrom": {"Al187": 1.732, "Al143": 1.838, "Zn46": 1.981}, "bond_angles_degrees": [94.2, 119.7, 132.9], "iao_charge": -1.0, "iao_charge_in_the_clean_stack": -0.93}, {"atom": "In35", "bonds_angstrom": {"O231": 2.064, "O109": 2.077, "O126": 2.109, "O65": 2.124, "O256": 2.146}, "iao_charge": 1.21, "iao_charge_in_the_clean_stack": 1.18}, {"atom": "O91", "bonds_angstrom": {"Ga20": 1.906, "Zn42": 1.914, "Zn52": 1.989, "In24": 2.354}, "bond_angles_degrees": [82.3, 87.7, 103.7, 107.7, 143.5, 145.6], "iao_charge": -1.07, "iao_charge_in_the_clean_stack": -1.11}], "distances_across_the_defect_angstrom": {"Zn48–In26": 3.03, "Ga20–Zn48": 3.36, "Ga20–In26": 3.87, "In28–In26": 4.07, "Ga20–In28": 4.95, "Zn48–In28": 5.0}, "new_bonds_angstrom": {"Ga1–O265": 2.14, "Ga20–O91": 1.91, "In26–O87": 2.43, "In28–O99": 2.26, "Zn42–O195": 2.11, "Zn48–O67": 2.03, "Zn48–O87": 2.12, "Zn57–O247": 2.2, "Al146–O213": 2.07, "Al165–O269": 2.07}, "broken_bonds_angstrom": {"Ga9–O92": 2.78, "In35–O91": 3.4, "Zn42–O87": 3.32, "Zn48–O121": 3.05, "O89–Al143": 2.71, "O99–Al152": 3.14, "Al162–O269": 2.55}, "largest_move_of_a_host_atom_angstrom": {"within 5 Å": 1.01, "beyond": 0.72}, "included_correction_for_periodic_images_eV": 0.43}], "passivated_in_HSE06": [{"charge": "0", "net_spin_moment_mu_B": 0, "atoms": [{"atom": "F271", "bonds_angstrom": {"Ga20": 1.888, "In28": 2.294, "In26": 2.393}, "bond_angles_degrees": [95.4, 115.9, 125.8], "iao_charge": -0.49}, {"atom": "F272", "bonds_angstrom": {"In34": 2.19, "In28": 2.277}, "bond_angles_degrees": [161.2], "iao_charge": -0.58}, {"atom": "Ga20", "bonds_angstrom": {"O265": 1.762, "O87": 1.787, "O63": 1.872, "F271": 1.888}, "bond_angles_degrees": [95.3, 97.2, 106.9, 114.5, 115.4, 126.7], "iao_charge": 1.08, "iao_charge_in_the_clean_stack": 1.04}, {"atom": "Zn48", "bonds_angstrom": {"O93": 1.952, "O247": 2.01, "O121": 2.069, "O67": 2.251}, "bond_angles_degrees": [81.2, 86.5, 102.2, 113.1, 116.9, 156.2], "iao_charge": 1.52, "iao_charge_in_the_clean_stack": 1.52}, {"atom": "In28", "bonds_angstrom": {"O114": 2.042, "O77": 2.1, "O214": 2.201, "F272": 2.277, "O94": 2.283, "F271": 2.294}, "iao_charge": 1.3, "iao_charge_in_the_clean_stack": 1.26}, {"atom": "In26", "bonds_angstrom": {"O69": 2.088, "O93": 2.096, "O80": 2.102, "O198": 2.148, "O214": 2.278, "F271": 2.393}, "iao_charge": 1.22, "iao_charge_in_the_clean_stack": 1.21}, {"atom": "In24", "bonds_angstrom": {"O195": 2.047, "O263": 2.112, "O91": 2.141, "O132": 2.183, "O110": 2.355}, "iao_charge": 1.16, "iao_charge_in_the_clean_stack": 1.16}, {"atom": "O248", "bonds_angstrom": {"Ga1": 1.83, "Zn41": 1.891, "Zn54": 1.934}, "bond_angles_degrees": [96.7, 110.3, 133.9], "iao_charge": -1.11, "iao_charge_in_the_clean_stack": -1.03}], "distances_across_the_defect_angstrom": {"Zn48–In26": 3.26, "In28–In26": 3.47, "Ga20–In26": 3.64, "Ga20–In28": 3.73, "Ga20–Zn48": 3.76, "Zn48–In28": 3.96}, "new_bonds_angstrom": {"Ga20–F271": 1.89, "In24–O110": 2.35, "In26–F271": 2.39, "In28–F271": 2.29, "In28–F272": 2.28, "In34–F272": 2.19}, "broken_bonds_angstrom": {"In24–O248": 3.57}, "largest_move_of_a_host_atom_angstrom": {"within 5 Å": 0.49, "beyond": 1.0}, "included_correction_for_periodic_images_eV": 0.0, "near_atoms_angstrom": {"F271": [0.93, -0.12, 0.15], "F272": [-1.46, 0.25, -0.21], "In28": [0.12, 1.36, -1.4], "Zn48": [-0.69, -2.02, 0.48], "Ga20": [2.02, 0.32, 1.63], "O93": [-0.09, -2.29, -1.35], "O67": [-1.12, -0.86, 2.36], "O77": [-0.24, 2.81, 0.07], "In26": [1.9, -1.61, -1.45], "O214": [1.07, -0.01, -2.84], "In34": [-2.86, -0.28, 1.39], "O63": [2.06, 1.1], "O114": [-1.59, 1.87, -2.41], "O80": [3.23, 0.01, -1.37], "O121": [-2.74, -2.24, 0.3], "O87": [3.26, -0.91, 1.29], "O265": [1.51, 0.41, 3.32], "O247": [0.23, -3.22, 1.8], "O94": [2.08, 2.21, -2.21], "Zn49": [3.32, 1.97, -0.67], "Al181": [-2.61, 0.55, -2.93], "O135": [-3.53, -0.52, -1.93], "O231": [-3.13, 1.71, 2.1], "O198": [2.81, -3.17, -0.29], "O69": [2.92, -2.62, -2.96], "Zn54": [2.08, -1.19, 4.35], "O195": [-3.89, -0.91, 3.35], "O110": [-2.21, 1.14, 5.11], "O91": [5.05, 1.18, 2.75], "In24": [-4.35, 0.92, 4.15], "O248": [3.39, -0.08, 5.23], "Ga1": [2.73, 1.6, 5.5], "O263": [-4.77, 2.9, 4.76], "O132": [-4.79, 0.66, 6.27], "Zn41": [4.33, -0.21, 6.87]}}], "higher_forms_with_the_passivant": {"charge 0": {"HSE06": [{"eV_higher": 0.1, "net_spin_moment_mu_B": 0, "new_bonds_angstrom": {"Ga20–F271": 1.89, "In21–O72": 2.36, "In26–F271": 2.41, "In28–F271": 2.28, "In28–F272": 2.3, "In34–F272": 2.29, "In37–O218": 2.39, "In39–O117": 2.23, "Zn48–F272": 2.18}, "broken_bonds_angstrom": {"In22–O65": 3.21, "In37–O100": 3.03, "In39–O72": 3.25}}], "r²SCAN": [{"eV_higher": 0.06, "net_spin_moment_mu_B": 0, "new_bonds_angstrom": {"Ga1–O265": 2.27, "Ga20–F271": 1.9, "In26–F271": 2.39, "In28–F271": 2.29, "In28–F272": 2.3, "In34–F272": 2.29, "In37–O218": 2.39, "In39–O117": 2.23, "Zn48–F272": 2.19}, "broken_bonds_angstrom": {"In22–O65": 3.15, "In37–O100": 2.94, "In39–O72": 3.22}}, {"eV_higher": 0.11, "net_spin_moment_mu_B": 0, "new_bonds_angstrom": {"Ga20–F271": 1.91, "In26–F271": 2.4, "In28–F271": 2.27, "In28–F272": 2.33, "In34–F272": 2.28}}, {"eV_higher": 0.2, "net_spin_moment_mu_B": 0, "new_bonds_angstrom": {"Ga20–F271": 1.88, "In28–F272": 2.18, "Al181–F272": 1.92}}, {"eV_higher": 0.24, "net_spin_moment_mu_B": 0, "new_bonds_angstrom": {"Ga1–O265": 2.17, "Ga20–O91": 2.05, "In26–F271": 2.28, "In28–F271": 2.17, "In28–F272": 2.34, "In34–F272": 2.26, "Zn42–O195": 2.3, "Zn48–F272": 2.16}, "broken_bonds_angstrom": {"In35–O91": 3.12}}, {"eV_higher": 0.32, "net_spin_moment_mu_B": 0, "new_bonds_angstrom": {"Ga20–F271": 1.89, "In21–O72": 2.28, "In28–F271": 2.34, "In28–F272": 2.22, "In39–O117": 2.38, "Zn48–O67": 2.01, "Zn57–O247": 2.09, "Al181–F272": 2.01}, "broken_bonds_angstrom": {"In21–O67": 2.81, "In39–O72": 3.06, "Zn48–O247": 2.86}}, {"eV_higher": 0.43, "net_spin_moment_mu_B": 0, "new_bonds_angstrom": {"Ga1–O265": 2.3, "Ga20–F271": 2.13, "Ga20–F272": 1.89, "In26–F271": 2.28, "In28–F271": 2.11, "Zn48–F272": 2.11}}, {"eV_higher": 0.72, "net_spin_moment_mu_B": 0, "new_bonds_angstrom": {"Ga20–F271": 1.97, "Ga20–F272": 1.99, "In24–O110": 2.35, "In26–F271": 2.34, "In28–F272": 2.11, "Zn48–F271": 2.02, "Zn57–O247": 2.21}, "broken_bonds_angstrom": {"In24–O248": 3.39}}, {"eV_higher": 1.01, "net_spin_moment_mu_B": 0, "new_bonds_angstrom": {"Ga9–F272": 1.86, "Ga20–F271": 1.87, "In26–F272": 2.28, "In28–F271": 2.27, "Zn48–O67": 1.98, "Al170–F272": 1.82}, "broken_bonds_angstrom": {"Ga9–O92": 2.97, "Ga9–O97": 3.17, "O89–Al143": 2.52, "Al165–O222": 2.85}}]}}, "run_times": ["r²SCAN relaxation in our DFT code, 66 runs (269 to 271 atoms): 71 to 587 s each on 16 vCPUs (AMD EPYC, Intel Xeon, Intel Xeon 6975P-C).", "search of the defect's forms with the learned potential PET-MAD, 6 runs (269 to 271 atoms): 265 to 718 s each on 16 vCPUs (AMD EPYC, Intel Xeon).", "r²SCAN single point with a search for lower states in our DFT code, 9 runs (269 to 271 atoms): 131 to 397 s each on 16 vCPUs (AMD EPYC, Intel Xeon).", "r²SCAN rough single points on the proposed forms in our DFT code, 19 runs (269 to 271 atoms): 21 to 350 s each on 16 vCPUs (AMD EPYC, AMD EPYC 9755, Intel Xeon, Intel Xeon 6975P-C).", "relaxations with a learned potential, and not DFT, 12 runs (269 to 271 atoms): 9 to 23 s each on one shared H100.", "HSE06 relaxation in our DFT code, 3 runs (270 to 271 atoms): 19 to 38 s each on one H200.", "HSE06 single point with a search for lower states in our DFT code, 6 runs (269 to 271 atoms): 34 to 43 s each on one H200.", "HSE06 relaxation in our DFT code, 6 runs (269 to 271 atoms): 305 to 634 s each on 16 vCPUs (AMD EPYC, Intel Xeon).", "HSE06 relaxation in our DFT code (269 atoms): 909 s on 32 vCPUs (AMD EPYC).", "HSE06 relaxation in our DFT code, 4 runs (269 to 271 atoms): 21 to 49 s each on one H100.", "HSE06 single point with a search for lower states in our DFT code (269 atoms): 51 s on one H100.", "HSE06 single point with a search for lower states in our DFT code (271 atoms): 1,465 s on 32 vCPUs (Intel Xeon).", "HISS single point with a search for lower states in our DFT code, 2 runs (269 atoms): 60 to 74 s each on one H200.", "HISS single point with a search for lower states in our DFT code, 2 runs (269 to 270 atoms): 55 to 63 s each on one H100.", "TASK single point with a search for lower states in our DFT code, 4 runs (269 to 270 atoms): 129 to 204 s each on 16 vCPUs (AMD EPYC).", "HISS single point with a search for lower states in our DFT code (271 atoms): 1,264 s on 32 vCPUs (Intel Xeon)."]}